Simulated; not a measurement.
{"formula": "CuMnFeS4", "space_group": "P4_122", "property": "surface energy and work function", "of": {"face": "(1 0 0)", "termination": "half a plane of S, with half a plane of Mn at 0.10 Å, half a plane of S at 0.20 Å and Cu2MnFeS4 at 1.83 Å beneath it as cut"}, "method": {"name": "r²SCAN on a slab", "program": "dft", "known_error": "In our r²SCAN tests on four faces of Fe and Ni, work functions were 0.25 to 1.0 eV too low, and Fe's mean surface energy matched measurement; other magnets' are untested."}, "notes": ["The slab was started in the crystal's magnetic order, and no other was tried at the face.", "The surface stress is rough: in our test on one face of a metal, it went from 0.8 to 1.9 N/m with the mesh and the thickness.", "The moments are sizes, for each element's outermost atoms, however deep those lie. Each is within a sphere whose radius is about 0.4 of its atom's shortest bond, so a change in that bond at the face changes the value by that alone.", "The cut isn't flat, but goes round some atoms.", "The cut breaks 8.7 Mn–S (2.37 Å), 2.9 Cu–S (2.25 Å) and 2.9 Fe–S (2.45 Å) bonds per nm², for the two new faces together.", "The slab is bare and stoichiometric. A learned potential (PET-OMat) chose its cut and starting positions, from which r²SCAN relaxed it. A reconstruction may have been missed, and no other thickness was tried.", "The remaining notes are on the crystal's structure and ground state.", "r²SCAN can give a metal moments that are too large, or that the real one lacks, and can choose the wrong order."], "caution": "The crystal's structure or ground state is in some doubt; see the notes after the results.", "structure": {"cell": {"a": 6.967, "c": 9.844}, "sites": [["Cu", "4c", 0.2452, 0.2452, 0.375], ["Mn", "4a", 0, 0.2499, 0], ["Fe", "4b", 0.5, 0.2572, 0], ["S", "8d", 0.0147, 0.2461, 0.7613], ["S", "8d", 0.2445, 0.4854, 0.9978]], "relaxed_in": "r²SCAN", "starting_structure": "a calculated one from the Open Quantum Materials Database", "slab": {"atoms": 56, "thickness_A": 13.9, "surface_cell": {"a": 6.97, "b": 9.84, "gamma": 90.0}}}, "values": {"surface_energy_J_per_m2": 0.8, "work_function_eV": 5.44, "tensile_surface_stress_averaged_over_directions_N_per_m": -0.1, "outer_atoms_move_out_from_slab_middle_A": {"S": -0.06}, "moment_within_spheres_of_topmost_atoms_μB": {"Mn": 3.22, "Fe": 2.83}, "their_moment_within_spheres_in_the_crystal_μB": {"Mn": 3.09, "Fe": 3.6}}, "ground_state": {"method": "r²SCAN", "program": "dft", "energy_above_hull_meV_per_atom": 46, "magnetic_order": "antiferromagnetic", "kind_of_order_is_decided_in_this_method": false}, "notes_on_the_results": {"notes": ["Another cut of this face gives 0.71 J/m², as the mean of its two sides.", "Another cut of this face gives 0.7 J/m², as the mean of its two sides.", "The remaining notes are on the crystal's structure and ground state.", "The magnetic order is undecided, since the lowest states are too close to rank with confidence.", "The ground state's bands, in r²SCAN, touch or overlap only slightly, and that functional can close a real gap."]}, "run_times": {"this_property": ["The learned potential PET-OMat, first guess at the structure, which DFT may not use (28 atoms): 9 s on 4 vCPUs (Intel Xeon).", "The learned potential PET-OMat, screening and relaxations of candidate slabs, 4 runs: from 51 s (at most 96 atoms, 1 face) to 7.0 min (at most 132 atoms, 5 faces) on 16 vCPUs, summing to 11 min.", "r²SCAN relaxation in a fixed cell, 6 runs (spin-polarised, cell with vacuum): from 3.5 min (56 atoms, 24 k-points, 8 steps) to 13 min (56 atoms, 36 k-points, 9 steps) on 16 vCPUs, summing to 49 min.", "r²SCAN single point, 9 runs (spin-polarised): from 94 s (28 atoms, 448 k-points) to 15 min (84 atoms, 36 k-points, cell with vacuum) on 16 vCPUs, summing to 64 min.", "Together these used 33 vCPU-hours.", "These runs were for 6 cuts of its faces together."]}}